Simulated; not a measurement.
{"formula": "SrRh2Sn", "space_group": "P6_3/mmc", "property": "plasma frequency and Fermi velocity", "method": {"name": "r²SCAN", "program": "The DFT code and BoltzTraP2 26.3.1", "known_error": "In our tests on 28 metals, its plasma frequencies missed the measured ones by 13% in the median and were mostly too high, most of all in the magnets Fe and FeSn, at 1.7 and 2.6 times the measured."}, "notes": ["BoltzTraP2 interpolated the bands from 220 irreducible k-points. The sums over the Fermi surface are at 300 K, without spin–orbit coupling. The plasma frequency is Drude's, unscreened. All electrons are taken to have one mean free path λ, which isn't calculated. Correlations that make electrons heavier are left out."], "values": {"plasma_frequency_eV": 3.76, "rms_fermi_velocity_1e5_m_per_s": 6.09, "resistivity_times_mean_free_path_1e-16_ohm_m2": 21.5, "lowest_plasma_frequency_eV": 3.0, "highest_plasma_frequency_eV": 4.08, "resistivity_times_mean_free_path_along_best_axis_1e-16_ohm_m2": 19.1, "resistivity_times_mean_free_path_along_worst_axis_1e-16_ohm_m2": 28.5}, "structure": {"cell": {"a": 4.501, "c": 10.441}, "sites": [["Sr", "2c", "1/3", "2/3", 0.25], ["Rh", "4f", "1/3", "2/3", 0.5492], ["Sn", "2a", 0, 0, 0]], "relaxed_in": "r²SCAN", "starting_structure": "a calculated one from the Alexandria database"}, "ground_state": {"method": "r²SCAN", "program": "dft", "energy_above_hull_meV_per_atom": 70, "magnetic_order": "none"}, "notes_on_the_results": {"notes": ["The plasma frequency is 4.08 eV in the ab plane and 3.00 along c, with a root mean square of 3.76. On their own k-mesh, these sums have 0.33 states per eV and atom at the Fermi level.", "The resistivity times λ is 19.1 × 10⁻¹⁶ Ω m² in the ab plane and 28.5 along c, with a harmonic mean of 21.5."]}, "run_times": {"this_property": ["r²SCAN single point with band energies, 2 runs (8 atoms, 324 k-points): 16 s (bands at 42 k-points) and 22 s (bands at 108 k-points) on 4 vCPUs (AMD EPYC).", "r²SCAN single point with band energies, 3 runs (8 atoms, 324 k-points): from 10 s (bands at 220 k-points) to 14 s (bands at 320 k-points) on 16 vCPUs (AMD EPYC), summing to 37 s.", "BoltzTraP2, band interpolation and Boltzmann transport, 3 runs (8 atoms): from 6 s (8 bands, 108 irreducible k-points) to 8 s (8 bands, 220 irreducible k-points) on 4 vCPUs (AMD EPYC), summing to 21 s.", "Together these used 14 vCPU-minutes."]}}